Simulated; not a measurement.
{"film": "amorphous MgSiO₃", "guest": "Ti", "method": "Plane-wave PAW DFT in our DFT code, at Γ, in fixed periodic cells with one added atom of the guest. Many starts were proposed by a learned potential, and r²SCAN found every structure here, with a cutoff of 330 eV, coarse grids and a held total spin. Energies are single points at those structures, with a free spin and the program's search for lower electronic states, in r²SCAN, r²SCAN+rVV10 and PBEsol at 570 eV, and in HSE06 and DD-PBE0 at 510 eV. (The cutoffs are smooth, and the program's warnings quote their upper ends, 10% higher.) Another method may prefer another site, spin or path than r²SCAN's. DD-PBE0 is PBE0 with 1/ε∞ of exact exchange, here 0.4. A full shell with a wide gap was tested for a magnetic state only in r²SCAN. There is no spin–orbit coupling, and no thermal or zero-point term. A cell's highest filled and lowest empty Kohn–Sham levels are given where they lie at the guest, shifted for its images, which can put them outside the gap.", "cells": "The film is modelled by 5 periodic cells, with no surface, which were chosen from 8 for a low energy and a wide gap. They were quenched from the melt, with springs to keep hot anions from pairing: 5 by the learned potential NEP89, under 1 GPa, at a median of about 9 K/ps. The learned potential PET-MAD-S 1.6 then annealed each briefly and kept whichever of 210 or more local disturbances lowered it, and r²SCAN+rVV10 relaxed it to zero stress. This record uses 2 of them.", "check_against_measurements": "We found no measured energy of solution or charge level to check these against. Ten ions' bonds in silica, two silicate glasses and As₂Se₃ were a mean of 3.7% from those in X-ray absorption, and mostly too long, which missed our mark of 3%. The measured ions have compensating charges nearby, which these lack, and six are in a glass of another composition.", "known_errors": "Cells scatter by a median 0.14 eV, and in 10 trials another seed's first search moved the stablest energy by a mean of 0.15 eV (each about 6% of a typical one), and at worst by 0.65 eV. In cells four times as large, 9 energies at charge +1 moved by a mean of 0.02 eV (about 1%), 16 at +2 by 0.10 eV (2%), and 10 at higher charges by 0.25 eV (5%), and at worst by 0.53 eV. About a tenth of charged sites have a potential that is centred away from the guest, and can be further off. VASP's r²SCAN, at the same structures, differed from 21 energies of solution by a mean of 0.04 eV (1.5%). A search twice as hard found a site over 0.1 eV lower for 16 of 81 charges, and ended that much higher for 3. Real films have rarer and deeper sites, and other defects, than a few small cells do, and their density may differ.", "film_alone": {"atoms_in_a_cell": {"Mg": 22, "O": 66, "Si": 22}, "density_g_per_cm3": 2.81, "r²SCAN_permittivity_at_Γ_as_a_median_of_three_cells": {"static": 7.14, "optical": 2.53}, "gap_at_Γ_eV": {"r²SCAN": 4.49, "r²SCAN+rVV10": 4.39, "PBEsol": 3.8, "HSE06": 5.57, "DD-PBE0": 7.84}}, "definitions": "An energy of solution is that of moving one atom from its own crystal (hcp Ti, relaxed in each semilocal method on a dense mesh), or from the vacuum, to the lowest site found in a cell. Any electrons go to or from the middle of that method's gap. A real contact sets another Fermi level, and each eV higher adds the charge × 1 eV, so a negative energy needn't mean that the metal dissolves. A charge is the whole cell's, and needn't be the guest's oxidation state. Its images are corrected by Kumagai and Oba's scheme. Charges from 0 to +4 were tried. A learned potential relaxed over 100 starts in a cell, in its voids and its bonds, and at each charge r²SCAN relaxed the lowest few and some others. In cell 1 r²SCAN also started from low sites found there for Mn, Pt and Ir. In cell 2 r²SCAN also started from low sites found there for W, Mg and Mn. The guest replaces no atom, so a slow reaction with the film could end lower. A charge has values only if r²SCAN leaves no loose electron, hole or spin in the film in at least half of the cells, though the film's own bonds may take up or give a pair of electrons. A level under 0 or over the gap lies in a band. Two of the film's atoms count as bonded up to 0.33 Å over their covalent radii's sum, unless both are Si, Ge, B or P and they share two or more N, O or C neighbours. A bond is listed as broken or made only if their distance also changes by over 0.5 Å, and a metal's contacts with metals, Si or Ge aren't listed.", "stablest_charge_at_mid-gap": {"r²SCAN": "+3", "r²SCAN+rVV10": "+3", "PBEsol": "+3", "HSE06": "+3", "DD-PBE0": "+3"}, "its_mean_energy_of_solution_eV": {"from_its_crystal": {"r²SCAN": -1.61, "r²SCAN+rVV10": -1.85, "PBEsol": -1.4}, "from_the_free_atom": {"r²SCAN": -6.25, "r²SCAN+rVV10": -6.73, "PBEsol": -7.22, "HSE06": -6.86, "DD-PBE0": -7.37}}, "references'_moments_μB": {"the_free_atom": {"r²SCAN": 4.0, "r²SCAN+rVV10": 4.0, "PBEsol": 4.0, "HSE06": 2.0, "DD-PBE0": 2.0}}, "mean_charge_levels_over_the_valence_edge_eV": {"r²SCAN": {"+4/+3": 1.01, "+3/+2": 2.82, "+2/+1": 2.98, "+1/0": 3.2}, "r²SCAN+rVV10": {"+4/+3": 1.02, "+3/+2": 2.84, "+2/+1": 2.9, "+1/0": 3.2}, "PBEsol": {"+4/+3": 1.16, "+3/+1": 2.59, "+1/0": 3.08}, "HSE06": {"+4/+3": 1.51, "+3/+2": 3.5, "+2/0": 4.01}, "DD-PBE0": {"+4/+3": 2.5, "+3/+2": 4.64, "+2/0": 5.48}}, "methods_agree_on": {"the_stablest_charge": true, "the_sign_from_its_crystal": true, "the_sign_from_the_free_atom": true}, "by_charge": {"0": {"mean_from_its_crystal_eV": {"r²SCAN": 0.65, "r²SCAN+rVV10": 0.5, "PBEsol": 1.16}, "mean_from_the_free_atom_eV": {"r²SCAN": -4.0, "r²SCAN+rVV10": -4.38, "PBEsol": -4.66, "HSE06": -3.7, "DD-PBE0": -3.51}, "r²SCAN_lowest_sites": {"cell 1": {"from_its_crystal_eV": 0.84, "film's_bonds_changed": {"broken": {"Mg–O": 16, "Si–O": 2}, "made": {"Mg–O": 16, "Si–O": 1}}, "neighbours_Å": "O 2.03, O 2.12, O 2.15, O 2.28, O 2.32, O 2.43", "guest's_Bader_charge_e": 1.57, "cell's_moment_μB": 2.0, "guest's_Hirshfeld_moment_μB": 1.64, "highest_filled_level": {"over_the_film's_valence_edge_eV": 3.65, "share_on_the_guest": 0.79}, "atoms_within_3.6_Å_of_the_guest_xyz": "O 0.73 0.56 1.81; O -1.53 -1.38 0.49; O -0.11 -0.99 -1.91; O 2.16 0.41 -0.60; O 1.24 -1.94 0.20; O -1.98 1.35 -0.44; Si 1.03 -2.07 -1.40; Mg 1.57 -1.21 2.27; Mg -2.77 -0.83 -0.90; Si 0.01 1.63 2.70; Mg 1.35 0.18 -2.91; Si 2.52 1.94 -1.00; O -0.33 2.92 1.73; O 1.80 3.01 0.02; Si -1.85 -2.62 1.45"}, "cell 2": {"from_its_crystal_eV": 0.45, "film's_bonds_changed": {"broken": {"Mg–O": 9, "Si–O": 2}, "made": {"Mg–O": 6}}, "neighbours_Å": "O 1.98, O 2.02, O 2.09, O 2.33", "guest's_Bader_charge_e": 1.57, "cell's_moment_μB": 2.0, "guest's_Hirshfeld_moment_μB": 1.64, "highest_filled_level": {"over_the_film's_valence_edge_eV": 3.38, "share_on_the_guest": 0.76}, "atoms_within_3.6_Å_of_the_guest_xyz": "O -0.92 1.25 -1.24; O -0.05 -1.68 -1.14; O -0.09 -1.19 1.72; O -0.55 1.78 1.41; O -2.68 -1.01 -0.08; Mg -2.76 0.63 -1.14; O 2.82 -1.00 0.63; Mg -1.46 2.93 -0.25; O 2.37 2.35 0.22; Si -0.97 -2.53 1.97; Si -1.62 1.41 2.59; Mg -1.99 -2.52 -1.15; Si 0.88 -2.64 -2.02; Mg -0.13 2.03 -2.83; Mg 1.18 2.81 1.74; Mg 0.78 -0.32 3.43; O -2.92 0.57 2.01"}}}, "+1": {"mean_from_its_crystal_eV": {"r²SCAN": -0.31, "r²SCAN+rVV10": -0.5, "PBEsol": -0.02}, "mean_from_the_free_atom_eV": {"r²SCAN": -4.95, "r²SCAN+rVV10": -5.38, "PBEsol": -5.84, "HSE06": -4.92, "DD-PBE0": -4.85}, "r²SCAN_lowest_sites": {"cell 1": {"from_its_crystal_eV": 0.09, "charge_correction_in_that_eV": 0.39, "film's_bonds_changed": {"broken": {"Mg–O": 16, "Si–O": 2}, "made": {"Mg–O": 16, "Si–O": 1}}, "neighbours_Å": "O 1.93, O 2.00, O 2.08, O 2.17, O 2.24, O 2.31", "guest's_Bader_charge_e": 2.04, "cell's_moment_μB": 1.0, "guest's_Hirshfeld_moment_μB": 0.89, "highest_filled_level": {"over_the_film's_valence_edge_eV": 1.33, "share_on_the_guest": 0.65}, "lowest_empty_level": {"over_the_film's_valence_edge_eV": 2.56, "share_on_the_guest": 0.81}, "atoms_within_3.6_Å_of_the_guest_xyz": "O 0.67 0.61 1.71; O -1.49 -1.27 0.43; O -0.06 -0.85 -1.89; O 1.18 -1.81 0.16; O 2.09 0.51 -0.60; O -1.80 1.38 -0.46; Si 1.07 -1.98 -1.46; Mg 1.62 -1.13 2.28; Mg -2.81 -0.79 -0.97; Si 0.02 1.72 2.67; Mg 1.39 0.27 -2.98; Si 2.54 2.03 -1.02; Si -1.81 -2.54 1.40; O -0.30 2.99 1.69; O 1.82 3.10 -0.02; O -1.50 1.25 3.02"}, "cell 2": {"from_its_crystal_eV": -0.7, "charge_correction_in_that_eV": 0.2, "film's_bonds_changed": {"broken": {"Mg–O": 10, "Si–O": 2}, "made": {"Mg–O": 6}}, "neighbours_Å": "O 1.94, O 1.95, O 2.00, O 2.41, O 2.42, O 2.44", "guest's_Bader_charge_e": 2.05, "cell's_moment_μB": 1.0, "guest's_Hirshfeld_moment_μB": 0.92, "highest_filled_level": {"over_the_film's_valence_edge_eV": 1.61, "share_on_the_guest": 0.84}, "lowest_empty_level": {"over_the_film's_valence_edge_eV": 3.09, "share_on_the_guest": 0.8}, "atoms_within_3.6_Å_of_the_guest_xyz": "O -0.74 1.29 -1.24; O 0.02 -1.52 -1.22; O -0.18 -1.04 1.70; O -2.30 -0.73 -0.12; O -0.55 1.92 1.37; O 2.28 -0.58 0.64; Mg -2.67 0.79 -1.32; Si -1.04 -2.41 1.92; Mg -1.96 -2.38 -1.28; Mg -1.40 3.08 -0.32; Si -1.64 1.59 2.54; Si 0.92 -2.51 -2.14; O 2.33 2.52 0.21; Si -3.10 -0.74 1.29; Mg 0.76 -0.12 3.41; Si 2.59 -1.87 1.57; O -2.92 0.74 1.94"}}}, "+2": {"mean_from_its_crystal_eV": {"r²SCAN": -1.04, "r²SCAN+rVV10": -1.21, "PBEsol": -0.36}, "mean_from_the_free_atom_eV": {"r²SCAN": -5.68, "r²SCAN+rVV10": -6.08, "PBEsol": -6.18, "HSE06": -6.14, "DD-PBE0": -6.64}, "r²SCAN_lowest_sites": {"cell 1": {"from_its_crystal_eV": -0.91, "charge_correction_in_that_eV": 1.02, "film's_bonds_changed": {"broken": {"Mg–O": 1}, "made": {"Mg–O": 2}}, "neighbours_Å": "O 2.14, O 2.16, O 2.28, O 2.32, O 2.40", "guest's_Bader_charge_e": 1.57, "cell's_moment_μB": 2.0, "guest's_Hirshfeld_moment_μB": 1.74, "highest_filled_level": {"over_the_film's_valence_edge_eV": 2.4, "share_on_the_guest": 0.85}, "atoms_within_3.6_Å_of_the_guest_xyz": "O 1.89 0.92 -0.38; O 0.83 -1.99 0.02; O -1.18 0.64 1.85; O 1.16 -0.22 2.00; O -1.16 -0.06 -2.09; Mg 0.34 -2.09 1.89; O 0.25 2.84 0.34; Si 0.04 0.45 2.96; O -1.70 -2.07 1.41; Si 1.82 2.40 0.34; Mg -2.89 -0.59 1.71; Mg 3.07 0.30 1.68; Mg 3.25 -0.02 -1.46; Mg -1.05 2.76 2.01; Si 1.88 -3.00 -0.66"}, "cell 2": {"from_its_crystal_eV": -1.16, "charge_correction_in_that_eV": 0.89, "film's_bonds_changed": {"broken": {"Mg–O": 18}, "made": {"Mg–O": 15}}, "neighbours_Å": "O 2.13, O 2.13, O 2.16, O 2.21, O 2.27, O 2.75", "guest's_Bader_charge_e": 1.56, "cell's_moment_μB": 2.0, "guest's_Hirshfeld_moment_μB": 1.68, "highest_filled_level": {"over_the_film's_valence_edge_eV": 2.7, "share_on_the_guest": 0.81}, "atoms_within_3.6_Å_of_the_guest_xyz": "O 0.81 1.77 -0.85; O -0.22 -0.93 -1.90; O 1.73 -0.94 0.89; O -0.53 -2.03 0.68; O 0.42 1.44 1.70; O -1.74 0.19 2.12; Si 0.97 -2.28 1.33; Mg 2.37 0.67 1.81; Mg -0.22 3.04 0.42; Mg 0.06 -2.82 -1.30; Si 0.39 -0.05 -3.12; Si -0.55 1.07 2.93; O -2.21 2.38 0.56; Si -2.89 1.09 1.23; Si 1.95 1.86 -1.97; O 1.95 0.39 -2.72; O -3.39 0.01 0.14; Mg -1.84 -1.97 2.24"}}}, "+3": {"mean_from_its_crystal_eV": {"r²SCAN": -1.61, "r²SCAN+rVV10": -1.85, "PBEsol": -1.4}, "mean_from_the_free_atom_eV": {"r²SCAN": -6.25, "r²SCAN+rVV10": -6.73, "PBEsol": -7.22, "HSE06": -6.86, "DD-PBE0": -7.37}, "r²SCAN_lowest_sites": {"cell 1": {"from_its_crystal_eV": -1.17, "charge_correction_in_that_eV": 2.18, "film's_bonds_changed": {"broken": {"Mg–O": 6}, "made": {"Mg–O": 6}}, "neighbours_Å": "O 1.90, O 1.93, O 1.98, O 2.00, O 2.40", "guest's_Bader_charge_e": 2.03, "cell's_moment_μB": 1.0, "guest's_Hirshfeld_moment_μB": 0.88, "highest_filled_level": {"over_the_film's_valence_edge_eV": 0.88, "share_on_the_guest": 0.8}, "lowest_empty_level": {"over_the_film's_valence_edge_eV": 2.32, "share_on_the_guest": 0.77}, "atoms_within_3.6_Å_of_the_guest_xyz": "O -1.74 -0.54 0.53; O 0.70 -1.05 1.46; O 1.55 -0.53 -1.12; O -0.54 1.93 0.07; O -1.22 0.61 -1.98; Si -1.29 2.14 -1.37; Si -0.08 -2.34 2.08; Mg 0.06 -0.28 -3.23; Si 2.79 -1.55 -0.75; Si -3.04 0.13 1.23; O -2.24 -2.17 -1.62; Mg -0.90 2.91 1.76"}, "cell 2": {"from_its_crystal_eV": -2.04, "charge_correction_in_that_eV": 1.45, "film's_bonds_changed": {"broken": {"Mg–O": 13}, "made": {"Mg–O": 12}}, "neighbours_Å": "O 1.99, O 2.00, O 2.00, O 2.10, O 2.19", "guest's_Bader_charge_e": 2.04, "cell's_moment_μB": 1.0, "guest's_Hirshfeld_moment_μB": 0.9, "highest_filled_level": {"over_the_film's_valence_edge_eV": 1.09, "share_on_the_guest": 0.83}, "lowest_empty_level": {"over_the_film's_valence_edge_eV": 2.34, "share_on_the_guest": 0.82}, "atoms_within_3.6_Å_of_the_guest_xyz": "O -0.32 1.22 1.54; O 1.09 0.23 -1.66; O -0.39 -1.95 0.15; O -1.74 -0.24 -1.14; O 1.54 -0.33 1.52; Si -1.93 -1.67 -0.37; Si 1.12 1.05 2.37; O -2.65 -1.30 1.03; Si 0.44 0.81 -3.04; O 2.74 -1.76 -0.17; Si 2.66 -1.51 1.40; O -0.43 2.12 -2.66; Mg 2.82 -0.80 -1.93"}}}, "+4": {"mean_from_its_crystal_eV": {"r²SCAN": -0.38, "r²SCAN+rVV10": -0.68, "PBEsol": -0.66}, "mean_from_the_free_atom_eV": {"r²SCAN": -5.02, "r²SCAN+rVV10": -5.56, "PBEsol": -6.48, "HSE06": -5.57, "DD-PBE0": -5.95}, "r²SCAN_lowest_sites": {"cell 1": {"from_its_crystal_eV": -0.01, "charge_correction_in_that_eV": 3.53, "film's_bonds_changed": {"broken": {"Mg–O": 7}, "made": {"Mg–O": 5}}, "neighbours_Å": "O 1.91, O 1.94, O 1.94, O 2.00, O 2.02, O 2.13", "guest's_Bader_charge_e": 2.34, "cell's_moment_μB": 0, "lowest_empty_level": {"over_the_film's_valence_edge_eV": 0.65, "share_on_the_guest": 0.78}, "atoms_within_3.6_Å_of_the_guest_xyz": "O 0.67 1.74 0.40; O 0.05 0.57 -1.85; O 1.03 -0.49 1.57; O -1.99 0.10 -0.14; O 1.32 -1.23 -0.90; O -0.89 -1.82 0.65; Si 1.14 -0.53 -2.36; Si -2.38 -1.50 -0.02; Si -0.50 2.59 1.25; O -0.89 1.61 2.46; Mg 2.15 -2.27 0.65; Mg -0.62 2.47 -1.94; Mg -0.47 -0.40 3.15; O -1.58 2.80 -0.01; Si 2.47 0.13 2.14; O -2.20 -2.18 -1.49; Mg 2.62 2.43 0.02; Si -0.56 -3.20 1.50"}, "cell 2": {"from_its_crystal_eV": -0.74, "charge_correction_in_that_eV": 2.81, "film's_bonds_changed": {"broken": {"Mg–O": 13}, "made": {"Mg–O": 14}}, "neighbours_Å": "O 1.89, O 1.90, O 1.90, O 1.91, O 2.11", "guest's_Bader_charge_e": 2.35, "cell's_moment_μB": 0, "lowest_empty_level": {"over_the_film's_valence_edge_eV": 0.56, "share_on_the_guest": 0.8}, "atoms_within_3.6_Å_of_the_guest_xyz": "O -0.28 1.25 1.40; O -0.34 -1.85 0.25; O 1.08 0.27 -1.54; O -1.66 -0.19 -0.93; O 1.48 -0.33 1.47; Si -1.91 -1.71 -0.30; Si 1.11 1.07 2.34; Si 0.44 0.82 -2.98; O 2.72 -1.79 -0.14; O -2.69 -1.50 1.07; Si 2.62 -1.52 1.42; O -0.42 2.13 -2.58; Mg 2.87 -0.82 -1.89; O -0.80 -0.11 -3.48"}}}}, "doubts": ["Some of these results are doubtful; see the notes after them."], "notes_on_the_results": {"doubts": ["At charge +2 in cell 2, the film ends 0.68 eV lower in r²SCAN once the guest is taken out again, and that gain isn't counted.", "At charge +3 in cell 2, a site that was lower only by the film's own settling was passed over.", "At charge +4 in cell 2, a site that was lower only by the film's own settling was passed over."]}, "run_times": ["the guest's starting places, by geometry alone, 2 runs: 9 s each on 4 vCPUs (AMD EPYC 9755).", "relaxations with a learned potential, and not DFT, 20 runs (111 atoms): 5 to 43 s each on one shared H100.", "relaxations at each charge, in r²SCAN at the searches' cutoff, in our DFT code, 2 runs (111 atoms): 168 to 208 s each on one H100.", "relaxations at each charge, in r²SCAN at the searches' cutoff, in our DFT code, 13 runs (111 atoms): 156 to 1,757 s each on 4 vCPUs (AMD EPYC 9755).", "single points in r²SCAN, then r²SCAN+rVV10, then PBEsol, with the search for lower states, in our DFT code, 12 runs (110 to 111 atoms): 44 to 407 s each on 8 vCPUs (AMD EPYC, AMD EPYC 9755).", "single points in HSE06, then DD-PBE0, with the search for lower states, in our DFT code, 2 runs (110 atoms): 12 s each on one H200.", "relaxations of the film with the guest taken out, in r²SCAN at the searches' cutoff, in our DFT code, 8 runs (110 atoms): 114 to 956 s each on 4 vCPUs (AMD EPYC 9755).", "single points in r²SCAN, with the search for lower states, in our DFT code, 8 runs (110 atoms): 59 to 240 s each on 8 vCPUs (AMD EPYC 9755).", "single points in HSE06, then DD-PBE0, with the search for lower states, in our DFT code, 10 runs (111 atoms): 15 to 64 s each on one H100.", "the free atom in r²SCAN, in our DFT code (1 atoms): 245 s on 8 vCPUs (AMD EPYC).", "the free atom in r²SCAN+rVV10, in our DFT code (1 atoms): 95 s on 8 vCPUs (AMD EPYC).", "the free atom in PBEsol, in our DFT code (1 atoms): 60 s on 8 vCPUs (AMD EPYC).", "the free atom in HSE06, in our DFT code (1 atoms): 80 s on 8 vCPUs (AMD EPYC).", "the free atom in DD-PBE0, in our DFT code (1 atoms): 223 s on 8 vCPUs (AMD EPYC 9755).", "the guest's own crystal, relaxed in r²SCAN, in our DFT code (2 atoms): 14 s on 8 vCPUs (AMD EPYC).", "the guest's own crystal, relaxed in r²SCAN+rVV10, in our DFT code (2 atoms): 18 s on 8 vCPUs (AMD EPYC).", "the guest's own crystal, relaxed in PBEsol, in our DFT code (2 atoms): 10 s on 8 vCPUs (AMD EPYC)."]}